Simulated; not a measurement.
{"formula": "Rb2Ce2Te5", "space_group": "Cmce", "property": "electric field gradients and quadrupole couplings", "method": {"name": "r²SCAN+rVV10", "program": "dft", "known_error": "In our tests on 74 crystals, 83 quadrupole couplings of various elements lay typically 10% from the measured ones, and within 25% four times in five, though small ones can be far off."}, "notes": ["The gradients are for atoms at rest. Vzz is the tensor's principal value of largest size. A coupling is the size of eQVzz/h, for the isotope's tabulated quadrupole moment Q (Stone, IAEA, INDC(NDS)-0833, 2021). A site's number counts its element's sites in the structure's order.", "Spin–orbit coupling is left out, which can move the gradients at and beside Ce and Te. In our tests it moved some heavy elements' by next to nothing, and Bi's in Bi₂Se₃ by over half.", "The remaining notes are on the crystal's structure and ground state.", "r²SCAN leaves the 4f electron of trivalent Ce at the Fermi level, which can make an insulator a metal. A partly filled 4f shell has several states in r²SCAN, and a calculation can end in one that is up to 0.1 eV per atom above the lowest.", "The ground state's two gaps alone don't show whether spin–orbit coupling has inverted the bands.", "With spin–orbit coupling a gap in r²SCAN+rVV10 is usually too narrow, unless the bands are inverted, so it needn't be nearer the real one than the gap without."], "caution": "Some of these results are doubtful; see the notes after them.", "structure": {"cell": {"a": 17.632, "b": 8.578, "c": 8.586}, "sites": [["Rb", "8d", 0.2053, 0, 0], ["Ce", "8f", 0, 0.1595, 0.3406], ["Te", "4a", 0, 0, 0], ["Te", "16g", 0.1133, 0.1454, 0.6453]], "relaxed_in": "r²SCAN+rVV10", "starting_structure": "a calculated one from the Alexandria database"}, "values": {"sites": {"Rb": {"Vzz_1e21_V_per_m2": -2.65, "asymmetry": 0.85, "Vzz_axis": "along a (towards a neighbouring Te)", "isotope": "87Rb", "quadrupole_coupling_size_MHz": 8.54, "highest_NQR_line_MHz": 4.75}, "Ce": {"Vzz_1e21_V_per_m2": null}, "Te1": {"Vzz_1e21_V_per_m2": -11.8, "asymmetry": 0.02}, "Te2": {"Vzz_1e21_V_per_m2": 7.75, "asymmetry": 0.56}}}, "ground_state": {"method": "r²SCAN+rVV10", "program": "dft", "energy_above_hull_meV_per_atom": 106, "magnetic_order": "none"}, "notes_on_the_results": {"notes": ["In 10²¹ V/m², Vzz comes out as +2.9 (asymmetry 0.63) at Ce. That isn't given as a value, since the f shell may be partly filled, and this calculation can't be relied on for which of its orbitals are filled.", "Where the asymmetry is near 1, Vzz's sign and axis say little.", "The remaining notes are on the crystal's structure and ground state.", "In r²SCAN+rVV10, a gap as narrow as this crystal's is often half the real one, or less.", "Its Ce comes out tetravalent, with no moment, which is doubtful in a compound without N, O, F or Cl: in our tests Ce was trivalent in all 30 such compounds that had a gap and a measured structure, though most of their formulas ask for that. So the real crystal, if it exists, may have moments on Ce, and then a narrower gap or none, whatever the method's usual error."]}, "run_times": {"this_property": ["r²SCAN+rVV10 single point with electric field gradients (18 atoms, 108 k-points): 83 s on 16 vCPUs (Intel Xeon)."]}}